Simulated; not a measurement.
{"material": "amorphous SiO₂/largely crystalline HfO₂ with an oxide layer of 50% Ga and 50% Po", "family": "dipole layers between amorphous silica and largely crystalline hafnia", "design": {"dopant": "Ga", "codopant": "Po", "share": 50}, "added_cations_1e14_per_cm2": {"Ga": 3.63, "Po": 3.63}, "method": "Learned potentials made this structure. NEP89 quenched the two films, and PET-MAD relaxed them, and then, with every mass set to 25 u, melted the middle of the stack at 5000 K, held it at 3200 K for 4.5 ps, cooled it to 1400 K in 9 ps and then to 100 K, and relaxed it. r²SCAN at 500 eV (PAW, Γ point, dipole correction) then relaxed it for up to 12 steps, towards 0.12 eV/Å. Atoms tagged 0 stayed where the potentials put them, and those tagged 2 moved as one body. The undoped stacks' and crystalline oxides' values were calculated beforehand in the DFT code, with the same PAW files. A threshold shift is the vacuum step of a blank, which is the same stack with a layer of HfO₂, less this stack's.", "check_against_measurements": "This method missed its check: for six elements, differences between mean shifts were 0.32 V off, where 0.25 was allowed and predicting no change gives 0.44. That supports a large change's direction, and not its size. The other quantities are unchecked. No measured shift was compared for Ga. No measured shift was compared for Po.", "limits": "There is no silicon channel, gate metal or fixed charge, and the layer was put at the interface by hand. The potentials have no explicit long-range electrostatics. PET-MAD's energies favour large dipoles more than r²SCAN's do, so it probably exaggerates differences between layers. The slab's free faces can set its gap. The melt's height is fixed by an assumed volume for each oxide, which the added thickness mostly repeats.", "note": "This is one small glass. Its step scatters from glass to glass by 0.6 to 1.2 V, depending on the layer, so only the mean of many is a prediction. A state's shares are as the DFT code divides it among the atoms, and another division would give other shares.", "zero_of_the_shifts": "The blank only adds HfO₂ to HfO₂, which should shift nothing, yet its vacuum step lies 0.26 ± 0.05 V from that of the stack with no layer, for an unknown cause. So the zero of these shifts is unsure by about that much, and those from the blank were mostly more negative than the measured ones.", "threshold_shift_of_all_cells_V": {"mean": -0.516, "standard_error": 0.066, "cells": 127, "mean_from_the_stack_with_no_layer": -0.252}, "r2SCAN": {"vacuum_step_hafnia_less_silica_eV": 0.074, "slab_gap_eV": 2.163, "highest_filled_state_shares": {"Si": 0.0, "O": 0.94, "Hf": 0.05, "Po": 0.0, "Ga": 0.0}, "lowest_empty_state_shares": {"Si": 0.01, "O": 0.46, "Hf": 0.03, "Po": 0.5, "Ga": 0.0}, "threshold_shift_V": -2.216, "largest_force_left_eV_per_angstrom": 0.239, "dopants": {"Ga": {"effective_coordination_number": 4.54, "oxygen_bond_angstrom": 1.908, "share_of_its_oxygens_on_Si": 0.33, "share_of_its_oxygens_on_Hf": 0.78}, "Po": {"effective_coordination_number": 3.79, "oxygen_bond_angstrom": 2.103, "share_of_its_oxygens_on_Si": 0.23, "share_of_its_oxygens_on_Hf": 0.46}}, "Si_O_Si_bridges": 42, "oxygens_on_one_Si": 12, "O_O_bonds": 0}, "structure_from_the_learned_potentials": {"cell_angstrom": [10.5, 10.5, 29.0], "elements": "Si Si O O O Si O Si Si O O Si O O Si O O O O O O Si O O Si Si Si Si O O O Si O O O O Si O Si O O O O O Si O O O Si O O Si O Si O O Si O O O Si O Si O O O O O Si O Si O Hf O Hf O O O O O O O O O Hf Hf Hf Hf O O O O O O O Hf Hf Hf O O O O O Hf Hf O O O O Hf O Hf O O O Hf O Hf Hf O Hf O O Hf O O O O Hf Hf Hf O Hf O O O O O Hf O Hf O O O Po Ga O O Ga Po O Ga O Ga Po O O O O O O Po O O O O", "tags": "1101001110111000010010110100001001100010000000110111110001011111001110111111111111212121212221121122212222212222121221221212122121211121211112221111111111111111111111", "positions_angstrom": [[0.237, 3.598, 17.057], [5.66, 7.5, 9.438], [6.332, 1.3, 5.116], [2.268, 2.797, 14.046], [5.314, 8.679, 8.323], [4.929, 1.329, 5.97], [5.232, 2.57, 10.928], [8.148, 4.969, 10.148], [10.045, 10.489, 13.311], [9.841, 3.925, 6.843], [6.776, 4.71, 10.98], [4.422, 0.554, 13.747], [1.162, 3.807, 11.542], [1.359, 10.039, 5.363], [8.41, 9.022, 7.31], [3.289, 8.158, 5.543], [5.456, 6.79, 6.339], [9.285, 4.363, 11.083], [3.045, 9.826, 7.556], [9.927, 9.384, 6.881], [4.4, 6.59, 9.938], [8.284, 3.799, 7.305], [2.782, 2.362, 10.156], [0.158, 6.341, 12.301], [10.483, 0.13, 6.008], [9.617, 7.602, 12.596], [7.74, 1.018, 5.89], [6.879, 6.454, 7.034], [4.402, 2.863, 6.05], [0.426, 1.409, 6.878], [10.336, 0.865, 14.699], [3.821, 6.833, 6.322], [3.861, 0.31, 5.279], [9.635, 3.295, 15.92], [10.129, 3.904, 13.497], [8.003, 7.577, 6.705], [0.567, 2.962, 7.269], [3.082, 6.84, 7.8], [1.639, 3.496, 10.006], [7.867, 2.301, 6.877], [8.279, 9.181, 8.902], [9.19, 0.723, 5.137], [6.716, 6.516, 8.653], [3.444, 5.372, 5.696], [4.472, 10.071, 8.329], [1.948, 3.514, 6.695], [8.693, 6.46, 15.893], [4.277, 0.196, 9.843], [2.856, 9.693, 5.925], [7.233, 2.534, 12.624], [7.456, 5.164, 18.14], [3.377, 5.758, 8.961], [6.625, 8.085, 10.597], [7.281, 1.159, 13.5], [8.104, 3.951, 8.896], [0.556, 2.949, 8.887], [3.469, 4.04, 6.645], [3.717, 9.774, 14.374], [7.447, 10.14, 6.672], [5.964, 0.249, 13.31], [6.134, 3.522, 11.889], [3.707, 1.012, 12.339], [10.408, 4.709, 12.148], [8.328, 6.98, 13.302], [3.98, 4.497, 8.15], [5.157, 0.792, 7.503], [2.128, 5.054, 9.689], [9.243, 8.515, 11.288], [4.001, 1.5, 10.812], [7.414, 4.981, 6.609], [8.215, 8.072, 10.136], [8.685, 6.505, 9.931], [7.292, 6.374, 19.843], [9.594, 8.188, 20.345], [7.892, 1.644, 19.792], [4.027, 8.624, 18.489], [9.464, 2.794, 20.258], [0.089, 5.082, 17.617], [5.852, 7.967, 20.175], [5.099, 0.611, 18.052], [5.476, 5.425, 19.708], [2.47, 8.048, 16.407], [2.401, 9.672, 23.875], [2.72, 0.491, 19.456], [2.399, 2.988, 22.35], [2.553, 5.72, 16.83], [5.898, 8.237, 22.356], [9.3, 9.263, 18.692], [4.149, 6.834, 21.87], [5.993, 2.477, 20.219], [9.4, 9.668, 23.88], [7.648, 9.356, 22.063], [2.398, 1.612, 23.822], [9.253, 5.741, 19.79], [2.606, 0.962, 16.587], [4.151, 0.323, 23.447], [2.57, 9.904, 17.712], [9.167, 1.306, 16.381], [2.399, 6.862, 23.825], [0.649, 9.355, 22.06], [0.652, 6.834, 21.869], [10.35, 7.563, 18.025], [0.649, 4.105, 22.057], [5.899, 2.989, 22.35], [7.65, 0.321, 23.448], [2.397, 4.42, 23.876], [7.648, 6.836, 21.869], [2.257, 5.88, 18.857], [4.148, 1.584, 21.866], [7.65, 5.572, 23.449], [0.652, 1.584, 21.864], [9.399, 2.988, 22.35], [7.675, 7.77, 18.338], [5.9, 4.417, 23.879], [6.102, 9.046, 16.385], [4.149, 5.572, 23.451], [7.65, 1.584, 21.865], [5.986, 9.166, 18.381], [0.65, 5.571, 23.448], [9.4, 6.859, 23.823], [0.765, 1.387, 19.697], [4.15, 4.106, 22.062], [1.846, 3.696, 16.759], [9.399, 8.238, 22.354], [8.843, 9.858, 16.694], [4.152, 9.358, 22.058], [9.399, 1.608, 23.818], [7.468, 1.493, 15.102], [2.4, 8.238, 22.353], [4.116, 1.975, 19.578], [0.65, 0.323, 23.446], [0.06, 2.172, 17.874], [3.936, 6.911, 19.604], [2.383, 2.858, 20.172], [5.899, 9.666, 23.884], [0.452, 0.882, 12.327], [9.4, 4.418, 23.877], [9.566, 0.366, 19.963], [5.904, 1.939, 16.667], [0.69, 10.118, 18.287], [0.528, 6.711, 19.742], [5.9, 1.606, 23.817], [7.65, 4.106, 22.06], [5.896, 6.857, 23.825], [2.4, 8.124, 14.358], [0.632, 2.34, 13.48], [2.262, 7.905, 20.305], [10.318, 8.855, 13.477], [2.951, 2.533, 15.732], [7.5, 5.006, 14.748], [3.799, 4.438, 15.494], [9.054, 6.133, 17.723], [7.393, 10.225, 19.256], [5.658, 4.805, 17.808], [7.574, 8.245, 15.258], [3.905, 6.985, 13.551], [6.38, 3.937, 16.128], [4.384, 6.12, 17.505], [1.848, 6.031, 14.856], [5.417, 4.286, 13.135], [6.276, 6.599, 15.072], [3.328, 4.938, 13.598], [4.631, 1.684, 14.963], [4.693, 3.125, 17.86], [8.457, 0.163, 13.027], [7.663, 1.898, 17.689]]}, "structure_after_r2SCAN": {"cell_angstrom": [10.5, 10.5, 29.0], "elements": "Si Si O O O Si O Si Si O O Si O O Si O O O O O O Si O O Si Si Si Si O O O Si O O O O Si O Si O O O O O Si O O O Si O O Si O Si O O Si O O O Si O Si O O O O O Si O Si O Hf O Hf O O O O O O O O O Hf Hf Hf Hf O O O O O O O Hf Hf Hf O O O O O Hf Hf O O O O Hf O Hf O O O Hf O Hf Hf O Hf O O Hf O O O O Hf Hf Hf O Hf O O O O O Hf O Hf O O O Po Ga O O Ga Po O Ga O Ga Po O O O O O O Po O O O O", "tags": "1101001110111000010010110100001001100010000000110111110001011111001110111111111111212121212221121122212222212222121221221212122121211121211112221111111111111111111111", "positions_angstrom": [[0.399, 3.356, 17.081], [5.664, 7.5, 9.439], [6.332, 1.3, 5.116], [2.181, 2.704, 14.162], [5.314, 8.679, 8.323], [4.929, 1.329, 5.97], [5.276, 2.516, 10.908], [8.184, 4.931, 10.174], [10.078, 10.451, 13.268], [9.841, 3.925, 6.843], [6.873, 4.61, 11.075], [4.413, 0.412, 13.724], [1.25, 3.825, 11.569], [1.359, 10.039, 5.363], [8.41, 9.022, 7.31], [3.289, 8.158, 5.543], [5.456, 6.79, 6.339], [9.417, 4.355, 10.996], [3.045, 9.826, 7.556], [9.927, 9.384, 6.881], [4.407, 6.58, 9.934], [8.284, 3.799, 7.305], [2.808, 2.366, 10.151], [0.237, 6.343, 12.263], [10.483, 0.13, 6.008], [9.691, 7.602, 12.563], [7.74, 1.018, 5.89], [6.879, 6.454, 7.034], [4.402, 2.863, 6.05], [0.426, 1.409, 6.878], [10.353, 0.702, 14.719], [3.821, 6.833, 6.322], [3.861, 0.31, 5.279], [9.937, 3.021, 15.815], [10.087, 3.955, 13.471], [8.003, 7.577, 6.705], [0.567, 2.962, 7.269], [3.082, 6.84, 7.8], [1.647, 3.487, 10.017], [7.867, 2.301, 6.877], [8.279, 9.181, 8.902], [9.19, 0.723, 5.137], [6.716, 6.516, 8.653], [3.444, 5.372, 5.696], [4.472, 10.071, 8.329], [1.948, 3.514, 6.695], [8.768, 6.222, 15.948], [4.268, 0.179, 9.841], [2.856, 9.693, 5.925], [7.252, 2.379, 12.656], [7.582, 4.995, 18.194], [3.373, 5.757, 8.961], [6.626, 8.086, 10.599], [7.282, 0.995, 13.524], [8.104, 3.951, 8.896], [0.556, 2.949, 8.887], [3.469, 4.04, 6.645], [3.625, 9.626, 14.217], [7.447, 10.14, 6.672], [5.96, 0.099, 13.308], [6.177, 3.405, 11.93], [3.733, 1.008, 12.344], [10.476, 4.713, 12.123], [8.438, 7.017, 13.343], [3.98, 4.497, 8.15], [5.157, 0.792, 7.503], [2.114, 5.049, 9.659], [9.284, 8.497, 11.247], [4.012, 1.484, 10.815], [7.414, 4.981, 6.609], [8.214, 8.064, 10.137], [8.655, 6.486, 9.951], [7.442, 6.254, 19.885], [9.647, 8.011, 20.378], [7.989, 1.502, 19.85], [4.16, 8.448, 18.536], [9.575, 2.64, 20.284], [0.244, 4.874, 17.539], [5.988, 7.833, 20.202], [5.174, 0.449, 18.096], [5.632, 5.299, 19.788], [2.58, 7.845, 16.503], [2.51, 9.532, 23.921], [2.819, 0.332, 19.517], [2.508, 2.848, 22.395], [2.64, 5.484, 16.932], [6.007, 8.097, 22.401], [9.408, 9.107, 18.746], [4.258, 6.694, 21.915], [6.102, 2.33, 20.26], [9.509, 9.528, 23.926], [7.757, 9.216, 22.108], [2.507, 1.472, 23.868], [9.395, 5.571, 19.778], [2.659, 0.678, 16.59], [4.26, 0.183, 23.492], [2.658, 9.7, 17.826], [9.206, 1.144, 16.428], [2.508, 6.723, 23.87], [0.758, 9.216, 22.105], [0.761, 6.695, 21.914], [10.47, 7.383, 18.061], [0.758, 3.966, 22.102], [6.008, 2.849, 22.395], [7.759, 0.182, 23.494], [2.506, 4.281, 23.922], [7.756, 6.696, 21.914], [2.357, 5.696, 18.953], [4.257, 1.445, 21.911], [7.758, 5.432, 23.494], [0.76, 1.444, 21.91], [9.508, 2.848, 22.395], [7.772, 7.621, 18.292], [6.009, 4.277, 23.924], [6.203, 8.99, 16.381], [4.258, 5.432, 23.496], [7.759, 1.444, 21.911], [6.098, 9.016, 18.406], [0.759, 5.432, 23.493], [9.508, 6.719, 23.868], [0.839, 1.224, 19.781], [4.258, 3.966, 22.107], [2.028, 3.411, 16.933], [9.508, 8.098, 22.399], [8.985, 9.688, 16.717], [4.261, 9.218, 22.104], [9.508, 1.468, 23.864], [7.501, 1.319, 15.124], [2.509, 8.099, 22.398], [4.212, 1.808, 19.667], [0.759, 0.183, 23.491], [0.084, 1.981, 17.929], [4.06, 6.757, 19.673], [2.484, 2.703, 20.209], [6.008, 9.526, 23.929], [0.352, 1.008, 12.339], [9.509, 4.279, 23.922], [9.646, 0.204, 20.036], [5.948, 1.756, 16.716], [0.783, 9.944, 18.384], [0.658, 6.58, 19.814], [6.009, 1.466, 23.862], [7.759, 3.966, 22.105], [6.005, 6.718, 23.87], [2.431, 7.91, 14.477], [0.482, 2.343, 13.688], [2.373, 7.781, 20.322], [10.473, 8.845, 13.37], [2.993, 2.273, 15.765], [7.514, 4.889, 14.812], [3.88, 4.221, 15.557], [9.217, 5.909, 17.772], [7.502, 10.095, 19.244], [5.783, 4.628, 17.92], [7.703, 8.07, 15.393], [3.926, 6.792, 13.695], [6.484, 3.795, 16.156], [4.47, 5.912, 17.589], [1.882, 5.799, 14.967], [5.428, 4.141, 13.162], [6.356, 6.48, 15.128], [3.339, 4.746, 13.713], [4.637, 1.503, 14.979], [4.82, 2.962, 17.93], [8.463, -0.006, 13.064], [7.721, 1.755, 17.699]]}, "run_times": ["melt and quench of 2 cells with the learned potential PET-MAD, 64 runs (166 atoms): 2,006 to 6,921 s each on 4 vCPUs (AMD EPYC, Intel Xeon).", "r²SCAN relaxation, 128 runs (166 atoms): 451 to 1,874 s each on 16 vCPUs (AMD EPYC, Intel Xeon).", "HSE06 single point, 4 runs (166 atoms): 658 to 1,834 s each on 16 vCPUs (AMD EPYC, Intel Xeon)."]}